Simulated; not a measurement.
{"formula": "AlAsSe3", "space_group": "C2/m", "property": "band gap", "method": {"name": "HSE06, without phonons or spin–orbit coupling, but for the values that name the coupling", "program": "dft", "known_error": "In our tests on 150 semiconductors to which it gave 1 to 4 eV, HSE06 missed the measured gap by 0.3 eV on average, and was up to about 1 eV too narrow in ionic ones."}, "notes": ["Coordinates of k are in the reciprocal axes of the conventional cell."], "structure": {"cell": {"a": 17.169, "b": 3.52, "c": 10.096, "beta": 119.74}, "sites": [["Al", "4i", 0.1634, 0, 0.4056], ["As", "4i", 0.4473, 0, 0.2508], ["Se", "4i", 0.1409, 0, 0.9237], ["Se", "4i", 0.3017, 0, 0.3954], ["Se", "4i", 0.4249, 0, 0.7931]], "relaxed_in": "r²SCAN+rVV10", "starting_structure": "a calculated one from the Alexandria database"}, "values": {"band_gap_eV": 1.51, "gap_type": "direct", "valence_top_at": "zone-boundary point k = (1, 0, −0.5)", "conduction_bottom_at": "zone-boundary point k = (1, 0, −0.5)", "least_direct_gap_eV": 1.51, "band_gap_with_spin_orbit_eV": 1.51}, "ground_state": {"method": "r²SCAN+rVV10", "program": "dft", "energy_above_hull_meV_per_atom": 82, "band_gap_eV": 1.03, "magnetic_order": "none"}, "notes_on_the_results": {"notes": ["Spin–orbit coupling doesn't change the gap in r²SCAN on this structure, and so is taken not to change HSE06's."]}, "run_times": {"this_property": ["HSE06 single point with band energies (10 atoms, 81 k-points, bands at 8 k-points): 27 s on 16 vCPUs (AMD EPYC).", "r²SCAN single point, 2 runs (10 atoms): 8 s (40 k-points) and 17 s (144 k-points) on 4 vCPUs (AMD EPYC).", "r²SCAN single point with band energies, 4 runs (10 atoms, 40 k-points): from 10 s (bands at 19 k-points) to 19 s (bands at 61 k-points) on 4 vCPUs (AMD EPYC), summing to 51 s.", "r²SCAN+SOC single point with band energies (10 atoms, 40 k-points, with a search for the band edges over many further k-points): 10 s on 16 vCPUs (AMD EPYC).", "Together these used 15 vCPU-minutes.", "Of these, the runs added for a study of the band edges with spin–orbit coupling (methods run: r²SCAN, r²SCAN+SOC) used 7.7 vCPU-minutes.", "A calculation may also rest on runs that weren't added for it."]}}